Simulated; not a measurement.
{"formula": "IrSbS4", "space_group": "C2/m", "property": "Bader charges", "method": {"name": "r²SCAN+rVV10, with Bader's analysis of the density", "program": "our DFT code", "known_error": "In our tests on over 100 crystals, our DFT code's and VASP's mean charges of an element differed by 0.01 e in the median, and by about 0.3 e at most, in perchlorates, where our DFT code's match a calculation with all the electrons."}, "notes": ["Sites are numbered by element in the order of the structure's list, and are given only where an element's atoms differ by 0.05 e or more.", "A Bader charge is not an oxidation state: in a salt it's usually smaller, and in an alloy it also counts how the atoms share the space.", "Our own script averages the atoms' charges, and gives any maximum of the density on a bond between two like atoms of a non-metal or metalloid to those atoms.", "The values leave out spin–orbit coupling.", "The remaining notes are on the crystal's structure and ground state.", "The gap in r²SCAN+rVV10 is typically 20 to 30% too narrow, by our tests."], "structure": {"cell": {"a": 12.655, "b": 3.603, "c": 6.203, "beta": 117.77}, "sites": [["Ir", "2a", 0, 0, 0], ["Sb", "2d", 0, 0.5, 0.5], ["S", "4i", 0.1238, 0, 0.8083], ["S", "4i", 0.3874, 0, 0.7421]], "relaxed_in": "r²SCAN+rVV10", "starting_structure": "a calculated one from the Alexandria database"}, "values": {"mean_charges_e": {"Ir": 0.64, "Sb": 1.6, "S": -0.56}, "charges_of_unlike_sites_e": {"S1": -0.63, "S2": -0.5}, "mean_basin_volumes_Å3": {"Ir": 15.6, "Sb": 15.7, "S": 23.4}}, "ground_state": {"method": "r²SCAN+rVV10", "program": "our DFT code", "energy_above_hull_meV_per_atom": 0, "magnetic_order": "none"}, "run_times": {"this_property": ["Our DFT code, r²SCAN+rVV10 single point with Bader charges (6 atoms, 324 k-points): 18 s on 4 vCPUs (Intel Xeon)."]}}